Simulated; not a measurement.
{"formula": "C10H8CaF4O6", "space_group": "C2/c", "property": "band gap under pressure", "method": {"name": "r²SCAN+rVV10, from cells of slightly less and more volume with the shape and atoms relaxed, at 0 K", "program": "dft", "known_error": "In our tests of r²SCAN on nine mostly stiff crystals without moments, the gap's dE/d ln V was on average 1.0 eV from the measured one and its dE/dP 7 meV per GPa, though a soft crystal's error per GPa can be many times that."}, "notes": ["The remaining notes are on the crystal's structure and ground state.", "The gap in r²SCAN+rVV10 is typically 20 to 30% too narrow, by our tests."], "caution": "Some of these results are doubtful; see the notes after them.", "structure": {"cell": {"a": 10.352, "b": 17.666, "c": 7.601, "beta": 100.83}, "sites": [["Ca", "4e", 0, 0.0305, 0.25], ["H", "8f", 0.1786, 0.1012, 0.5351], ["H", "8f", 0.1362, 0.4555, 0.5096], ["H", "8f", 0.126, 0.3596, 0.5783], ["H", "8f", 0.1792, 0.4317, 0.7402], ["C", "8f", 0.129, 0.2287, 1.0338], ["C", "8f", 0.1461, 0.0998, 0.8976], ["C", "8f", 0.179, 0.2999, 0.0833], ["C", "8f", 0.1993, 0.1772, 0.9499], ["C", "8f", 0.1818, 0.4123, 0.6048], ["O", "8f", 0.0922, 0.0638, 0.0066], ["O", "8f", 0.1564, 0.0743, 0.7469], ["O", "8f", 0.1841, 0.0992, 0.4078], ["F", "8f", 0.0094, 0.2114, 1.0626], ["F", "8f", 0.1056, 0.3474, 0.1592]], "relaxed_in": "r²SCAN+rVV10", "starting_structure": "a measured one from the Crystallography Open Database"}, "values": {"gap_slope_with_pressure_meV_per_GPa": null, "gap_slope_with_log_volume_eV": null, "least_direct_gap_slope_with_log_volume_eV": null, "hydrostatic_bulk_modulus_GPa": null}, "ground_state": {"method": "r²SCAN+rVV10", "program": "dft", "energy_above_hull_meV_per_atom": 318, "band_gap_eV": 3.56, "magnetic_order": "none"}, "notes_on_the_results": {"notes": ["Under pressure the structure rearranges, with atoms moving by up to 0.15 Å, so the numbers that follow may be far off, and don't count as results. With 2% less and more volume (steps of 0.02 in ln V), and the shape and atoms relaxed, the pressure changes by +0.18 and −0.16 GPa, which is a bulk modulus of 8.6 GPa. Each 1% of volume changes a by 0.70%, b by −0.09% and c by 0.33%, and the angles too. The r²SCAN+rVV10 gap changes by −27 meV when squeezed and by +20 meV when stretched, so dE/d ln V is 1.18 eV and dE/dP is −137.4 meV per GPa. The gap stays direct, so the least direct gap has nearly the same slope.", "Its elastic constants didn't settle whether the structure is mechanically stable, and these results are for it with its symmetry kept.", "The remaining notes are on the crystal's structure and ground state.", "The crystal's relaxation moved far from the starting structure.", "Its volume ends 8% smaller than in the measured structure from which it began."]}, "run_times": {"this_property": ["r²SCAN+rVV10 relaxation in a fixed cell, 9 runs (58 atoms, 75 k-points): from 36 s (3 steps) to 1.8 min (9 steps) on 16 vCPUs (AMD EPYC), summing to 12 min.", "r²SCAN+rVV10 single point with band energies, 3 runs (58 atoms, 16 k-points): from 24 s (bands at 38 k-points) to 25 s (bands at 41 k-points) on 16 vCPUs (AMD EPYC), summing to 74 s.", "Together these used 3.5 vCPU-hours."]}}